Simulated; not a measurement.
{"formula": "Mg5ZnIn6", "space_group": "Immm", "property": "Bader charges", "method": {"name": "r²SCAN, with Bader's analysis of the density", "program": "our DFT code", "known_error": "In our tests on over 100 crystals, our DFT code's and VASP's mean charges of an element differed by 0.01 e in the median, and by about 0.3 e at most, in perchlorates, where our DFT code's match a calculation with all the electrons."}, "notes": ["Sites are numbered by element in the order of the structure's list, and are given only where an element's atoms differ by 0.05 e or more.", "A Bader charge is not an oxidation state: in a salt it's usually smaller, and in an alloy it also counts how the atoms share the space.", "Our own script averages the atoms' charges, and gives any maximum of the density on a bond between two like atoms of a non-metal or metalloid to those atoms.", "Electrons between the atoms, as in an electride, count as an atom's unless the density has a maximum there."], "structure": {"cell": {"a": 4.484, "b": 8.768, "c": 13.568}, "sites": [["Mg", "2a", 0, 0, 0], ["Mg", "4i", 0, 0, 0.3441], ["Mg", "4j", 0.5, 0, 0.1699], ["Zn", "2d", 0.5, 0, 0.5], ["In", "4h", 0, 0.2523, 0.5], ["In", "8l", 0, 0.2503, 0.166]], "relaxed_in": "r²SCAN", "starting_structure": "a calculated one from the Alexandria database"}, "values": {"mean_charges_e": {"Mg": 1.44, "Zn": -0.41, "In": -1.14}, "charges_of_unlike_sites_e": {"In1": -1.03, "In2": -1.19}, "mean_basin_volumes_Å3": {"Mg": 8.0, "Zn": 22.1, "In": 34.1}}, "ground_state": {"method": "r²SCAN", "program": "our DFT code", "energy_above_hull_meV_per_atom": 35, "magnetic_order": "none"}, "run_times": {"this_property": ["Our DFT code, r²SCAN single point with Bader charges (12 atoms, 324 k-points): 35 s on 4 vCPUs (AMD EPYC)."]}}